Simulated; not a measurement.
{"material": "P6₃/mmc Cr₂AlC(0001) on P4/mmm FePt(100)", "family": "joints between two conductors", "design": {"substrate": "FePt", "film": "Cr2AlC", "fit": 1}, "method": "One abrupt interface between two stoichiometric slabs in vacuum, at 0 K, with the film strained to the substrate. Indices are on the axes of each space group's standard setting. Each crystal was relaxed beforehand in r²SCAN+rVV10 in VASP. The learned potential PET-MAD ranked its faces and endings, and with D3 chose the arrangement, and but for magnetic metals and some other magnets set the film's thinning and inner displacements and each slab's far face, which DFT holds as they are. r²SCAN+rVV10 in our DFT code (PAW, 480 eV, dipole correction) relaxed up to 6 Å on each side of the interface, and the same atoms of each slab alone, for up to three pairs of endings. The values are those of the pair with the highest work of separation less the cost of its two cuts, which is the potential's less what the bare slabs gain in DFT. Cr₂AlC, which isn't taken to be a magnet, has no spin as a bare slab in those relaxations. Where that lowers it, the joined cell is also started from the lowest slab's spins, in both directions. Each cell's lowest state counts, and those single points give the energies and the levels.", "check_against_measurements": {"summary": "The works were compared with published values for 30 pairs. The 6 pairs of solid elements, whose values rest on estimated surface energies, were 0.27 J/m² off (root mean square), but the 24 of a metal on a carbide, nitride or boride, mostly measured as liquid drops and then raised by 28% (the median by which the solid metals' calculated surface energies exceed their liquids' measured surface tensions), were 1.3 J/m² too high on average, and their differences hardly beat predicting none (1.15 against 1.26 J/m²). The work functions of 41 faces, nearly all of elements, were 0.31 eV off, and 0.11 eV too low on average. Works between other compounds, and the distance, are unchecked. About a fifth of the library was added after this comparison: most of its magnets, ordered alloys and semimetals, every crystal of over 24 atoms, and those with Pr, Nd or a noble gas.", "properties": {"work of separation": {"bar": "missed, with an error in a change of 1.18 J/m², against a bar of 0.45 and 1.44 for predicting no change", "least_change_taken_as_resolved": "1.45 J/m²"}, "contact potential": {"bar": "missed, with an error in a change of 0.41 eV, against a bar of 0.30 and 0.82 for predicting no change", "least_change_taken_as_resolved": "0.45 eV"}}}, "warnings": ["Nothing tests how far the two crystals would react in time, or whether this interface could be grown. Other faces, endings or oxygen contents can give very different values."], "caution": "Some of these results are doubtful; see the notes after them.", "substrate": {"formula": "FePt", "space_group": "P4/mmm", "lattice_lengths_A": [2.727, 2.727, 3.709], "face": "(100)", "cells_in_the_ending": 1, "outer_planes_before_relaxing": "Pt, Fe at 1.4 Å, Pt at 2.7 Å", "on_the_relaxed_bare_face": "each element's outermost atom lies at a depth of 0.0 Å for Pt and 1.2 Å for Fe", "bare_work_function_eV": 4.76}, "film": {"formula": "Cr2AlC", "space_group": "P6_3/mmc", "lattice_lengths_A": [2.824, 2.824, 12.603], "face": "(0001)", "cells_in_the_ending": 1, "outer_planes_before_relaxing": "Al, Cr at 2.1 Å", "on_the_relaxed_bare_face": "each element's outermost atom lies at a depth of 0.0 Å for Al, 2.1 Å for Cr and 3.2 Å for C", "note": "The lattice lengths are the unstrained crystal's, and the bare levels the strained film's.", "bare_work_function_eV": null}, "fit": "6 cells of Cr₂AlC(0001) on 4 of FePt(100), with [11-20] along [010], in 40.5 Å² and 88 atoms; the film is strained by +1.1% and −3.4% in the plane and +0.6% along its normal", "values": {"work_of_separation_J_per_m2": 4.94, "shortest_distance_across_A": 2.38, "contact_potential_eV": null}, "standard_errors": {}, "definitions": {"work_of_separation_J_per_m2": "The energy to part the interface into two relaxed slabs, with the film still strained.", "shortest_distance_across_A": "The shortest distance between an atom of the substrate and one of the film.", "contact_potential_eV": "The film's work function less the substrate's, on the bare faces that join."}, "search": ["the learned potential PET-MAD, with D3's dispersion, relaxed 32 placings of 4 pairs of endings, and has a work of separation of 4.80 J/m² for this one", "FePt ends, before relaxing and in one cell of its face, in Pt, Fe at 1.4 Å, Pt at 2.7 Å", "Cr₂AlC ends, before relaxing and in one cell of its face, in Al, Cr at 2.1 Å", "FePt's (100) is (110) on the fcc-like axes that are often used for it", "the potential has no spin, and was given Cr in place of Fe", "in the search, ferromagnetic FePt kept its bulk's structure throughout"], "other_endings": ["1 more pair of endings gave no result in DFT"], "bonding": "shortest distance across 2.38 Å (Al–Pt, the film's atom first); contacts within 1.17 times their covalent radii and 0.7 Å of both atoms' shortest: Al–Pt 29.7 per nm² at 2.38–2.67 Å", "structure": {"cell_A": [[2.727, 0.0, 0.0], [0.0, 14.837, 0.0], [0.0, 0.0, 38.4]], "symbols": "Fe Pt Fe Pt Fe Pt Fe Pt Fe Pt Fe Pt Fe Pt Fe Pt Fe Pt Fe Pt Fe Pt Fe Pt Fe Pt Fe Pt Fe Pt Fe Pt Fe Pt Fe Pt Fe Pt Fe Pt Cr C Cr Al Cr C Cr Al Cr C Cr Al Cr C Cr Al Cr C Cr Al Cr C Cr Al Cr C Cr Al Cr C Cr Al Cr C Cr Al Cr C Cr Al Cr C Cr Al Cr C Cr Al", "substrate_atoms": 40, "positions_from_the_learned_potential_A": [[0.0, 0.0, 6.74], [1.36, 1.85, 8.11], [0.0, 0.0, 9.47], [1.36, 1.85, 10.83], [0.0, 0.0, 12.2], [1.36, 1.85, 13.56], [0.0, 0.0, 14.92], [1.36, 1.85, 16.29], [0.0, 0.0, 17.65], [1.36, 1.85, 19.01], [0.0, 3.71, 6.74], [1.36, 5.56, 8.11], [0.0, 3.71, 9.47], [1.36, 5.56, 10.83], [0.0, 3.71, 12.2], [1.36, 5.56, 13.56], [0.0, 3.71, 14.92], [1.36, 5.56, 16.29], [0.0, 3.71, 17.65], [1.36, 5.56, 19.01], [0.0, 7.42, 6.74], [1.36, 9.27, 8.11], [0.0, 7.42, 9.47], [1.36, 9.27, 10.83], [0.0, 7.42, 12.2], [1.36, 9.27, 13.56], [0.0, 7.42, 14.92], [1.36, 9.27, 16.29], [0.0, 7.42, 17.65], [1.36, 9.27, 19.01], [0.0, 11.13, 6.74], [1.36, 12.98, 8.11], [0.0, 11.13, 9.47], [1.36, 12.98, 10.83], [0.0, 11.13, 12.2], [1.36, 12.98, 13.56], [0.0, 11.13, 14.92], [1.36, 12.98, 16.29], [0.0, 11.13, 17.65], [1.36, 12.98, 19.01], [0.01, 4.15, 31.66], [0.01, 5.78, 30.62], [1.37, 4.95, 29.51], [0.01, 4.11, 27.41], [1.37, 4.96, 25.27], [0.01, 5.8, 24.16], [0.01, 4.11, 23.15], [1.37, 4.88, 21.23], [1.37, 1.67, 31.66], [1.37, 3.31, 30.62], [0.01, 2.48, 29.51], [1.37, 1.64, 27.41], [0.01, 2.46, 25.32], [1.37, 3.3, 24.24], [1.37, 1.67, 23.14], [0.0, 2.47, 21.03], [0.01, 14.04, 31.66], [0.01, 0.84, 30.62], [1.37, 0.0, 29.51], [0.01, 14.0, 27.41], [1.37, 14.83, 25.28], [0.01, 0.84, 24.21], [0.01, 14.07, 23.05], [1.36, 14.83, 20.89], [1.37, 11.56, 31.66], [1.37, 13.2, 30.62], [0.01, 12.37, 29.51], [1.37, 11.53, 27.41], [0.01, 12.39, 25.27], [1.37, 13.23, 24.17], [1.37, 11.58, 23.11], [0.0, 12.41, 21.03], [0.01, 9.09, 31.66], [0.01, 10.73, 30.62], [1.37, 9.9, 29.51], [0.01, 9.06, 27.41], [1.37, 9.91, 25.31], [0.01, 10.74, 24.22], [0.01, 9.09, 23.18], [1.37, 9.89, 21.25], [1.37, 6.62, 31.66], [1.37, 8.26, 30.62], [0.01, 7.42, 29.51], [1.37, 6.58, 27.41], [0.01, 7.4, 25.29], [1.37, 8.25, 24.24], [1.37, 6.66, 23.06], [0.0, 7.38, 20.59]], "relaxed_positions_A": [[0.0, 0.0, 6.74], [1.36, 1.85, 8.11], [0.0, 0.0, 9.47], [1.36, 1.85, 10.83], [0.0, 0.0, 12.2], [1.36, 1.85, 13.56], [0.0, 0.02, 15.0], [1.36, 2.0, 16.36], [0.0, -0.0, 17.51], [1.37, 1.71, 19.1], [0.0, 3.71, 6.74], [1.36, 5.56, 8.11], [0.0, 3.71, 9.47], [1.36, 5.56, 10.83], [0.0, 3.71, 12.2], [1.36, 5.56, 13.56], [0.0, 3.69, 14.86], [1.36, 5.43, 16.3], [0.0, 3.79, 17.95], [1.36, 5.95, 19.0], [0.0, 7.42, 6.74], [1.36, 9.27, 8.11], [0.0, 7.42, 9.47], [1.36, 9.27, 10.83], [0.0, 7.42, 12.2], [1.36, 9.27, 13.56], [0.0, 7.42, 14.9], [1.36, 9.41, 16.27], [-0.0, 7.44, 17.33], [1.36, 8.98, 18.99], [0.0, 11.13, 6.74], [1.36, 12.98, 8.11], [0.0, 11.13, 9.47], [1.36, 12.98, 10.83], [0.0, 11.13, 12.2], [1.36, 12.98, 13.56], [0.0, 11.15, 14.84], [1.36, 12.88, 16.3], [0.0, 11.08, 17.87], [1.37, 13.08, 19.04], [0.01, 4.12, 31.72], [0.01, 5.76, 30.68], [1.37, 4.93, 29.57], [0.01, 4.09, 27.46], [1.37, 4.95, 25.33], [0.01, 5.76, 24.19], [0.01, 4.06, 23.12], [1.37, 4.84, 21.11], [1.37, 1.65, 31.72], [1.37, 3.29, 30.68], [0.01, 2.46, 29.57], [1.37, 1.62, 27.46], [0.01, 2.48, 25.36], [1.37, 3.27, 24.24], [1.37, 1.61, 23.16], [0.0, 2.43, 21.06], [0.01, 14.02, 31.72], [0.01, 0.82, 30.68], [1.37, -0.02, 29.57], [0.01, 13.98, 27.46], [1.37, 14.84, 25.36], [0.01, 0.79, 24.26], [0.01, 14.01, 23.14], [1.37, 14.77, 20.99], [1.37, 11.54, 31.72], [1.37, 13.18, 30.68], [0.01, 12.35, 29.57], [1.37, 11.51, 27.46], [0.01, 12.34, 25.33], [1.37, 13.19, 24.23], [1.37, 11.52, 23.13], [0.0, 12.4, 21.05], [0.01, 9.07, 31.72], [0.01, 10.71, 30.68], [1.37, 9.87, 29.57], [0.01, 9.03, 27.46], [1.37, 9.89, 25.36], [0.01, 10.69, 24.23], [0.01, 9.03, 23.18], [1.37, 9.88, 21.2], [1.37, 6.6, 31.72], [1.37, 8.23, 30.68], [0.01, 7.4, 29.57], [1.37, 6.56, 27.46], [0.01, 7.39, 25.34], [1.37, 8.23, 24.24], [1.37, 6.58, 23.06], [0.0, 7.47, 20.71]], "largest_force_eV_per_A": 0.24}, "spins_of_the_non_magnet": ["from the spins that it had in the joined cell, Cr₂AlC's bare slab keeps up to 2.4 µB on Cr, by Hirshfeld's partition, and 1.4 µB in all, and lies 0.83 J/m² below its state with no spin", "from that slab's spins, the joined cell gains next to nothing"], "notes_on_the_results": {"warnings": ["Cr₂AlC is taken to have no magnetic order, and its bulk was relaxed with no spin, though r²SCAN may give it a moment.", "The atoms weren't relaxed again with those spins, and only a few collinear starts were tried. r²SCAN often favours magnetism too much, and the real crystal may have none.", "These values can't be compared with those of a calculation that gives Cr₂AlC no spin.", "The comparison with measurements was made on an earlier build than these single points, and wasn't repeated on theirs.", "DFT also relaxed another pair of endings, which ranked 0.97 J/m² behind before those spins were tried. That is more than the spins are likely to make up, so it wasn't run with them, and its values aren't given."], "why_null": "Values of bare_work_function_eV and contact_potential_eV that aren't known to be sound are left out."}, "run_times": ["structure search with the learned potential PET-MAD and D3 (88 atoms): 158 s on 16 vCPUs (AMD EPYC).", "r²SCAN+rVV10 relaxation of a slab in our DFT code, 6 runs (40 to 88 atoms): 27 to 3,302 s each on 16 vCPUs (AMD EPYC).", "r²SCAN+rVV10 single point of a slab in our DFT code, 6 runs (40 to 88 atoms): 16 to 610 s each on 16 vCPUs (AMD EPYC, Intel Xeon).", "r²SCAN+rVV10 relaxation of a slab in our DFT code, with no result: 7,741 s on 16 vCPUs (AMD EPYC).", "r²SCAN+rVV10 single point of a slab in our DFT code (48 atoms): 28 s on 8 vCPUs (AMD EPYC).", "r²SCAN+rVV10 single point of a slab, with spin, in our DFT code, 3 runs (48 atoms): 143 to 373 s each on 8 vCPUs (AMD EPYC, Intel Xeon).", "r²SCAN+rVV10 single point of a slab, with spin, in our DFT code, 4 runs (40 to 88 atoms): 93 to 1,409 s each on 16 vCPUs (AMD EPYC, Intel Xeon)."]}